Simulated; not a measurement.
{"formula": "La6SbP2S3", "space_group": "C2/m", "property": "relaxed structure and formation energy", "method": {"name": "r²SCAN+rVV10", "program": "dft"}, "notes": ["A learned potential took the relaxation's first steps, and DFT finished it. No distortion of lower symmetry was looked for, except any that an order of spins or orbitals brings, so the crystal may be unstable against one.", "The values with spin–orbit coupling rest on a further run, with no atom moved. All the others leave it out.", "The hull is built from a list of measured and predicted phases of these elements, in the same method. Most of those were relaxed by a learned potential and then loosely by DFT, which in a few left the potential's cell as it was.", "The states at the Fermi level are averaged over about 0.1 eV.", "A label such as La1 counts that element's sites, in the structure's order.", "Our list of phases has no other structure of this formula, so none was compared."], "structure": {"cell": {"a": 18.583, "b": 4.276, "c": 8.554, "beta": 102.68}, "sites": [["La", "4i", 0.1686, 0, 0.58], ["La", "4i", 0.1725, 0, 0.0929], ["La", "4i", 0.4975, 0, 0.7333], ["Sb", "2a", 0, 0, 0], ["P", "4i", 0.3321, 0, 0.6649], ["S", "2c", 0, 0, 0.5], ["S", "4i", 0.335, 0, 0.1674]], "relaxed_in": "r²SCAN+rVV10", "before_relaxation": {"source": "a calculated one from the Alexandria database", "space_group": "C2/m", "cell": {"a": 18.633, "b": 4.285, "c": 8.564, "beta": 102.81}, "sites": [["La", "4i", 0.1687, 0, 0.5795], ["La", "4i", 0.1729, 0, 0.0938], ["La", "4i", 0.4975, 0, 0.7325], ["Sb", "2a", 0, 0, 0], ["P", "4i", 0.3321, 0, 0.665], ["S", "2c", 0, 0, 0.5], ["S", "4i", 0.335, 0, 0.1676]]}}, "values": {"formation_energy_eV_per_atom": -2.097, "energy_above_hull_meV_per_atom": 37, "cohesive_energy_eV_per_atom": 5.81, "band_gap_eV": 0.0, "states_at_fermi_level_per_eV_per_atom": 0.37, "unenhanced_sommerfeld_coefficient_mJ_per_K2_per_mol_of_atoms": 0.87, "density_g_per_cm3": 5.58, "volume_Å3_per_atom": 27.63, "magnetic_order": "none", "formation_energy_with_spin_orbit_eV_per_atom": -2.099, "band_gap_with_spin_orbit_eV": 0.0, "states_at_fermi_level_with_spin_orbit_per_eV_per_atom": 0.37, "dimensions_of_bonding": 3, "is_polar": false, "nearest_neighbours_Å": {"La–S": 2.93, "La–P": 2.97, "La–Sb": 3.12}, "neighbours": {"La1": "3 P (1 at 2.97 and 2 at 2.99 Å) and 3 S (2 at 3.05 and 1 at 3.06 Å) [LaP₃S₃ octahedron]", "La2": "3 S (1 at 2.95 and 2 at 3.07 Å), 2 P at 2.99 Å and 1 Sb at 3.13 Å", "La3": "3 S (2 at 2.93 and 1 at 3.04 Å), 1 P at 3.00 Å, 2 Sb at 3.12 Å and 1 La at 4.01 Å [LaS₃P, with angles of 91, 92, 94 and 175°]", "Sb": "6 La (4 at 3.12 and 2 at 3.13 Å) [octahedron, angles 87 to 93°]", "P": "6 La (1 at 2.97, 4 at 2.99 and 1 at 3.00 Å)", "S1": "6 La (4 at 2.93 and 2 at 3.06 Å)", "S2": "6 La at 2.95 to 3.07 Å"}, "lowest_mixture_of_other_formulas": [{"formula": "La3PS2", "space_group": "Immm", "share_of_atoms": 0.5, "formation_energy_eV_per_atom": -2.296, "structure_is_from": "Alexandria"}, {"formula": "La2PS", "space_group": "R-3m", "share_of_atoms": 0.333, "formation_energy_eV_per_atom": -2.199, "structure_is_by_analogy": true}, {"formula": "LaSb", "space_group": "Fm-3m", "share_of_atoms": 0.167, "formation_energy_eV_per_atom": -1.52, "structure_is_from": "the Materials Project"}], "energy_above_that_mixture_meV_per_atom": 37}, "notes_on_the_results": {"notes": ["Through its 3 P and 3 S, La1 shares edges with 12 La, and corners with 6 La (La–P/S–La 176 to 180°). Through its 2 P and 3 S, La2 shares edges with 8 La, and corners with 9 La (La–P/S–La 93 to 178°). Through its 1 P and 3 S, La3 shares edges with 5 La, and corners with 10 La (La–S/P–La 93 to 180°). That count leaves out Sb.", "The formation energy is relative to double hcp La, rhombohedral Sb, black P (measured enthalpies usually start from red P or else from white P, which lies higher) and orthorhombic S₈.", "No lower state came from starting with parallel spins."], "on_the_method": {"known_error": "On compounds with a large volume per atom in our tests, it missed measured formation enthalpies by 0.06 eV per atom and volumes by 1.7% on average. Its competing phases and elements may have used any of our builds. Put on one zero, their energies agreed within 0.13 meV per atom in nine of ten, but about one magnetic run in fifty ended in another state."}}, "run_times": {"relaxation_and_ground_state": ["The learned potential PET-MAD, first guess at the structure, which DFT may not use (12 atoms): 12 s on 4 vCPUs (AMD EPYC).", "r²SCAN+rVV10 single point (12 atoms, 36 k-points, spin-polarised): 26 s on 4 vCPUs (AMD EPYC).", "r²SCAN+rVV10 single point, 4 runs (12 atoms): from 9 s (108 k-points, light settings) to 15 s (288 k-points) on 16 vCPUs (AMD EPYC), summing to 46 s.", "r²SCAN+rVV10 relaxation (12 atoms, 135 k-points, 4 steps): 17 s on 16 vCPUs (AMD EPYC).", "r²SCAN+rVV10 single point with band energies (12 atoms, 162 k-points, bands at 204 k-points): 24 s on 16 vCPUs (AMD EPYC).", "r²SCAN+rVV10 single point with density of states (12 atoms, 80 k-points, 640-point k-mesh for the density of states): 17 s on 16 vCPUs (AMD EPYC).", "r²SCAN+rVV10+SOC single point with density of states (12 atoms, 80 k-points, 640-point k-mesh for the density of states): 89 s on 16 vCPUs (AMD EPYC).", "Together these used 54 vCPU-minutes."]}}